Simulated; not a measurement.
{"formula": "RhPdSb4", "space_group": "P2_1/c", "property": "Bader charges", "method": {"name": "r²SCAN, with Bader's analysis of the density", "program": "our DFT code", "known_error": "In our tests on over 100 crystals, our DFT code's and VASP's mean charges of an element differed by 0.01 e in the median, and by about 0.3 e at most, in perchlorates, where our DFT code's match a calculation with all the electrons."}, "notes": ["A Bader charge is not an oxidation state: in a salt it's usually smaller, and in an alloy it also counts how the atoms share the space.", "Our own script averages the atoms' charges, and gives any maximum of the density on a bond between two like atoms of a non-metal or metalloid to those atoms.", "Electrons between the atoms, as in an electride, count as an atom's unless the density has a maximum there.", "The values leave out spin–orbit coupling."], "structure": {"cell": {"a": 6.471, "b": 6.484, "c": 6.486, "beta": 91.14}, "sites": [["Rh", "2a", 0, 0, 0], ["Pd", "2d", 0.5, 0, 0.5], ["Sb", "4e", 0.1184, 0.1285, 0.6326], ["Sb", "4e", 0.3689, 0.6253, 0.6196]], "relaxed_in": "r²SCAN", "starting_structure": "a calculated one from the Alexandria database"}, "values": {"mean_charges_e": {"Rh": -0.62, "Pd": -0.53, "Sb": 0.29}, "mean_basin_volumes_Å3": {"Rh": 19.5, "Pd": 20.1, "Sb": 24.1}}, "ground_state": {"method": "r²SCAN", "program": "our DFT code", "energy_above_hull_meV_per_atom": 63, "magnetic_order": "none"}, "run_times": {"this_property": ["Our DFT code, r²SCAN single point with Bader charges (12 atoms, 320 k-points): 21 s on 16 vCPUs (AMD EPYC)."]}}